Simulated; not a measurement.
{"formula": "RuPt", "space_group": "Pmmn", "property": "band gap", "method": {"name": "HSE06, without phonons or spin–orbit coupling", "program": "dft", "known_error": "In our tests HSE06 closed several narrow gaps, of up to 0.3 eV, and an optical one of 0.75 eV. A zero can also be false where the real crystal has a lower symmetry."}, "caution": "The crystal's structure or ground state is in some doubt; see the notes after the results.", "values": {"band_gap_eV": 0.0, "band_gap_with_spin_orbit_eV": null}, "structure": {"origin_choice": 2, "cell": {"a": 2.722, "b": 3.83, "c": 5.517}, "sites": [["Ru", "2a", 0.25, 0.25, 0.1114], ["Pt", "2a", 0.25, 0.25, 0.6312]], "relaxed_in": "r²SCAN", "starting_structure": "a calculated one from the Alexandria database"}, "ground_state": {"method": "r²SCAN", "program": "dft", "energy_above_hull_meV_per_atom": 34, "band_gap_eV": 0.0, "band_gap_with_spin_orbit_eV": 0.0, "magnetic_order": "none"}, "notes_on_the_results": {"notes": ["HSE06 with spin–orbit coupling wasn't run, since so plain a metal would have no gap with it either.", "The remaining notes are on the crystal's structure and ground state.", "The crystal lies 34 meV per atom above another structure of this formula, one from Alexandria in space group P4/nmm."]}, "run_times": {"this_property": ["HSE06 single point with band energies (4 atoms, 256 k-points, bands at 9 k-points): 19 s on 16 vCPUs (Intel Xeon)."]}}